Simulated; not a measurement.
{"material": "amorphous SiO₂/largely crystalline HfO₂ with an oxide layer of 75% Zr and 25% Sr", "family": "dipole layers between amorphous silica and largely crystalline hafnia", "design": {"dopant": "Sr", "codopant": "Zr", "share": 75}, "added_cations_1e14_per_cm2": {"Sr": 1.81, "Zr": 5.44}, "method": "Learned potentials made this structure. NEP89 quenched the two films, and PET-MAD relaxed them, and then, with every mass set to 25 u, melted the middle of the stack at 5000 K, held it at 3200 K for 4.5 ps, cooled it to 1400 K in 9 ps and then to 100 K, and relaxed it. r²SCAN at 500 eV (PAW, Γ point, dipole correction) then relaxed it for up to 12 steps, towards 0.12 eV/Å. Atoms tagged 0 stayed where the potentials put them, and those tagged 2 moved as one body. The undoped stacks' and crystalline oxides' values were calculated beforehand in the DFT code, with the same PAW files. A threshold shift is the vacuum step of a blank, which is the same stack with a layer of HfO₂, less this stack's.", "check_against_measurements": "This method missed its check: for six elements, differences between mean shifts were 0.32 V off, where 0.25 was allowed and predicting no change gives 0.44. That supports a large change's direction, and not its size. The other quantities are unchecked. Measured with Sr alone, in other stacks: the most negative of five caps of unknown dose (Kirsch et al., Applied Physics Letters, 2008), whose shifts were 0.25 to 0.6 V in size (Sivasubramani et al., VLSI Symposium 2007). No measured shift was compared for Zr.", "limits": "There is no silicon channel, gate metal or fixed charge, and the layer was put at the interface by hand. The potentials have no explicit long-range electrostatics. PET-MAD's energies favour large dipoles more than r²SCAN's do, so it probably exaggerates differences between layers. The slab's free faces can set its gap. The melt's height is fixed by an assumed volume for each oxide, which the added thickness mostly repeats.", "note": "This is one small glass. Its step scatters from glass to glass by 0.6 to 1.2 V, depending on the layer, so only the mean of many is a prediction. A state's shares are as the DFT code divides it among the atoms, and another division would give other shares.", "zero_of_the_shifts": "The blank only adds HfO₂ to HfO₂, which should shift nothing, yet its vacuum step lies 0.26 ± 0.05 V from that of the stack with no layer, for an unknown cause. So the zero of these shifts is unsure by about that much, and those from the blank were mostly more negative than the measured ones.", "threshold_shift_of_all_cells_V": {"mean": -0.429, "standard_error": 0.064, "cells": 127, "mean_from_the_stack_with_no_layer": -0.161}, "r2SCAN": {"vacuum_step_hafnia_less_silica_eV": -1.193, "slab_gap_eV": 4.029, "highest_filled_state_shares": {"Si": 0.04, "O": 0.95, "Hf": 0.0, "Sr": 0.01, "Zr": 0.0}, "lowest_empty_state_shares": {"Si": 0.0, "O": 0.4, "Hf": 0.49, "Sr": 0.0, "Zr": 0.1}, "threshold_shift_V": -0.724, "largest_force_left_eV_per_angstrom": 0.046, "dopants": {"Sr": {"effective_coordination_number": 4.92, "oxygen_bond_angstrom": 2.529, "share_of_its_oxygens_on_Si": 0.89, "share_of_its_oxygens_on_Hf": 0.0}, "Zr": {"effective_coordination_number": 5.22, "oxygen_bond_angstrom": 2.082, "share_of_its_oxygens_on_Si": 0.42, "share_of_its_oxygens_on_Hf": 0.62}}, "Si_O_Si_bridges": 39, "oxygens_on_one_Si": 17, "O_O_bonds": 0}, "structure_from_the_learned_potentials": {"cell_angstrom": [10.5, 10.5, 29.0], "elements": "Si Si O O Si O Si O O O O O Si O O O Si O O O O Si O O Si O O O O O Si O O O O O O Si O O Si O O O Si O O O O O O Si O Si O O O Si O Si Si O Si Si Si Si Si O Si O Si O O O O Hf O Hf O O Hf O O Hf Hf Hf O Hf Hf O Hf O O O O O O O O Hf Hf O O O Hf Hf O Hf O O O O O Hf O O Hf Hf O O O Hf O O O O O Hf O O O Hf Hf O O O O Hf Hf Hf O O O O O Sr O O O O Zr O Zr O Zr O Zr O O O O O Zr Sr Zr O", "tags": "1110110010101001010011110011100110001110111001110010000001111010000001102221222211111211211112222121222122122211211222111121112111222122112121211111111111111111111111", "positions_angstrom": [[9.771, 8.846, 11.061], [8.559, 0.99, 10.706], [9.643, 7.794, 9.832], [8.092, 8.083, 7.68], [0.144, 2.643, 8.959], [9.375, 2.726, 14.306], [3.524, 4.917, 7.705], [3.116, 3.634, 6.761], [4.402, 3.024, 11.47], [4.098, 6.416, 5.213], [8.218, 0.322, 14.69], [0.769, 2.7, 5.784], [1.958, 6.592, 16.059], [2.774, 8.664, 6.183], [2.64, 6.227, 7.346], [7.344, 1.514, 9.801], [5.498, 5.743, 5.845], [0.48, 3.914, 9.895], [1.29, 6.825, 5.257], [4.812, 10.078, 5.777], [1.923, 0.525, 13.054], [4.775, 3.485, 10.036], [8.683, 4.05, 10.918], [0.446, 2.234, 11.795], [6.309, 0.128, 5.971], [5.06, 5.32, 7.352], [2.555, 0.908, 10.474], [0.488, 9.944, 11.157], [3.651, 4.382, 9.234], [6.863, 2.955, 7.415], [2.055, 2.389, 6.74], [4.904, 1.912, 9.071], [1.902, 5.886, 17.606], [10.346, 6.828, 7.598], [1.585, 2.335, 8.298], [8.13, 5.674, 8.693], [7.068, 6.299, 11.056], [8.203, 1.729, 13.876], [8.295, 1.467, 12.234], [6.619, 6.899, 5.789], [1.662, 10.414, 14.597], [9.842, 1.431, 9.747], [4.873, 10.179, 10.663], [3.594, 10.123, 8.212], [2.75, 7.057, 5.952], [8.482, 7.968, 15.065], [6.273, 4.071, 9.8], [6.724, 2.446, 14.147], [6.418, 1.572, 5.212], [9.166, 7.465, 5.357], [8.46, 9.852, 10.821], [3.431, 10.082, 6.606], [10.021, 4.987, 5.847], [7.791, 7.989, 6.072], [2.642, 0.963, 6.242], [6.151, 4.342, 5.238], [6.517, 0.387, 7.556], [3.925, 0.422, 9.644], [9.655, 7.998, 12.417], [1.301, 0.822, 11.567], [6.057, 3.457, 15.291], [9.66, 3.036, 7.767], [7.539, 5.07, 10.186], [9.029, 7.041, 8.519], [10.364, 6.546, 5.987], [6.956, 3.012, 5.781], [6.589, 1.735, 8.442], [8.534, 3.008, 5.385], [9.867, 3.431, 6.192], [1.987, 2.847, 14.217], [10.27, 3.779, 11.347], [7.341, 9.453, 5.519], [6.02, 7.407, 23.782], [8.412, 9.156, 21.774], [3.212, 0.406, 23.729], [5.729, 3.846, 18.468], [5.691, 2.156, 21.971], [9.829, 0.403, 22.26], [6.019, 0.407, 23.782], [3.162, 9.157, 21.772], [0.358, 4.045, 14.394], [9.689, 2.339, 18.135], [1.87, 4.026, 19.648], [2.956, 2.17, 19.655], [0.456, 3.904, 18.222], [7.163, 9.156, 23.359], [1.061, 9.204, 18.281], [8.425, 2.256, 19.711], [4.578, 7.406, 22.255], [4.072, 9.171, 18.062], [2.744, 9.199, 19.641], [1.71, 0.514, 19.76], [1.056, 3.791, 16.317], [5.691, 5.656, 21.97], [3.162, 2.157, 21.773], [0.77, 0.403, 23.785], [3.162, 5.66, 21.773], [6.584, 3.173, 16.791], [8.46, 3.907, 23.734], [8.313, 5.683, 19.626], [1.915, 5.653, 23.36], [6.019, 3.907, 23.784], [0.44, 9.155, 21.972], [5.262, 9.054, 13.793], [7.165, 5.656, 23.36], [1.915, 2.154, 23.36], [1.821, 7.315, 19.758], [7.164, 2.155, 23.36], [0.77, 3.904, 23.788], [3.21, 3.906, 23.728], [9.652, 7.406, 20.121], [4.321, 7.453, 20.095], [8.412, 2.157, 21.776], [5.696, 7.424, 18.52], [4.244, 2.229, 18.002], [3.212, 7.407, 23.731], [9.827, 7.404, 22.26], [4.579, 3.907, 22.256], [4.249, 0.426, 20.071], [9.658, 3.946, 20.146], [7.17, 4.002, 19.834], [3.082, 5.703, 19.617], [0.44, 5.654, 21.973], [6.671, 1.688, 19.033], [4.468, 3.068, 15.25], [9.698, 5.482, 18.075], [0.439, 2.154, 21.975], [5.342, 0.431, 18.264], [4.353, 3.833, 20.128], [1.486, 5.908, 14.652], [0.771, 7.404, 23.785], [1.916, 9.153, 23.359], [9.828, 3.904, 22.261], [3.312, 7.416, 15.873], [8.461, 7.406, 23.735], [8.461, 0.405, 23.733], [7.089, 7.301, 19.956], [8.399, 9.041, 19.519], [4.579, 0.408, 22.257], [0.365, 0.571, 17.97], [5.69, 9.157, 21.969], [9.369, 0.377, 20.075], [8.412, 5.658, 21.775], [7.001, 5.699, 17.934], [8.752, 7.909, 17.796], [6.338, 8.425, 11.688], [6.473, 5.034, 15.055], [0.198, 4.775, 12.506], [4.571, 5.609, 18.264], [1.002, 9.0, 14.303], [7.747, 6.213, 16.03], [0.585, 7.494, 16.273], [7.802, 9.565, 16.211], [1.756, 2.127, 17.928], [4.585, 8.959, 15.542], [3.22, 0.143, 15.188], [2.634, 2.393, 15.952], [5.896, 10.47, 16.353], [6.6, 9.411, 18.777], [8.969, 10.356, 17.613], [9.383, 5.564, 15.016], [0.952, 0.728, 15.871], [10.272, 7.368, 14.234], [4.476, 1.325, 13.032], [0.292, 7.306, 18.28], [6.238, 7.847, 16.478]]}, "structure_after_r2SCAN": {"cell_angstrom": [10.5, 10.5, 29.0], "elements": "Si Si O O Si O Si O O O O O Si O O O Si O O O O Si O O Si O O O O O Si O O O O O O Si O O Si O O O Si O O O O O O Si O Si O O O Si O Si Si O Si Si Si Si Si O Si O Si O O O O Hf O Hf O O Hf O O Hf Hf Hf O Hf Hf O Hf O O O O O O O O Hf Hf O O O Hf Hf O Hf O O O O O Hf O O Hf Hf O O O Hf O O O O O Hf O O O Hf Hf O O O O Hf Hf Hf O O O O O Sr O O O O Zr O Zr O Zr O Zr O O O O O Zr Sr Zr O", "tags": "1110110010101001010011110011100110001110111001110010000001111010000001102221222211111211211112222121222122122211211222111121112111222122112121211111111111111111111111", "positions_angstrom": [[9.87, 8.907, 10.984], [8.627, 1.001, 10.641], [9.688, 7.827, 9.786], [8.092, 8.083, 7.68], [0.162, 2.683, 8.94], [9.624, 2.824, 14.159], [3.524, 4.917, 7.705], [3.116, 3.634, 6.761], [4.446, 3.026, 11.444], [4.098, 6.416, 5.213], [8.548, 0.41, 14.587], [0.769, 2.7, 5.784], [2.336, 6.659, 15.835], [2.774, 8.664, 6.183], [2.64, 6.227, 7.346], [7.368, 1.515, 9.789], [5.498, 5.743, 5.845], [0.491, 4.004, 9.8], [1.29, 6.825, 5.257], [4.812, 10.078, 5.777], [2.091, 0.619, 12.922], [4.802, 3.509, 10.02], [8.739, 4.073, 10.912], [0.564, 2.332, 11.692], [6.309, 0.128, 5.971], [5.06, 5.32, 7.352], [2.608, 0.982, 10.365], [0.559, 10.039, 11.071], [3.666, 4.399, 9.237], [6.863, 2.955, 7.415], [2.055, 2.389, 6.74], [4.924, 1.938, 9.03], [2.33, 5.984, 17.392], [10.346, 6.828, 7.598], [1.585, 2.335, 8.298], [8.13, 5.674, 8.693], [7.13, 6.3, 11.052], [8.458, 1.802, 13.775], [8.476, 1.494, 12.156], [6.619, 6.899, 5.789], [1.924, 10.496, 14.451], [9.89, 1.454, 9.701], [4.932, 10.255, 10.612], [3.594, 10.123, 8.212], [2.75, 7.057, 5.952], [8.81, 8.052, 14.912], [6.307, 4.074, 9.795], [6.974, 2.509, 13.98], [6.418, 1.572, 5.212], [9.166, 7.465, 5.357], [8.527, 9.865, 10.756], [3.431, 10.082, 6.606], [10.021, 4.987, 5.847], [7.791, 7.989, 6.072], [2.642, 0.963, 6.242], [6.151, 4.342, 5.238], [6.517, 0.387, 7.556], [3.964, 0.471, 9.594], [9.861, 8.048, 12.323], [1.398, 0.91, 11.48], [6.322, 3.598, 15.04], [9.66, 3.036, 7.767], [7.579, 5.066, 10.187], [9.029, 7.041, 8.519], [10.364, 6.546, 5.987], [6.956, 3.012, 5.781], [6.589, 1.735, 8.442], [8.534, 3.008, 5.385], [9.867, 3.431, 6.192], [2.244, 2.927, 14.018], [10.348, 3.862, 11.278], [7.341, 9.453, 5.519], [6.452, 7.548, 23.549], [8.844, 9.297, 21.542], [3.644, 0.547, 23.496], [6.136, 3.98, 18.248], [6.123, 2.298, 21.738], [10.261, 0.544, 22.027], [6.451, 0.548, 23.549], [3.595, 9.299, 21.539], [0.632, 4.12, 14.233], [10.076, 2.479, 17.915], [2.301, 4.153, 19.45], [3.372, 2.298, 19.435], [0.854, 4.03, 18.054], [7.596, 9.297, 23.126], [1.5, 9.339, 18.056], [8.827, 2.399, 19.483], [5.01, 7.548, 22.022], [4.474, 9.291, 17.824], [3.162, 9.328, 19.416], [2.137, 0.64, 19.577], [1.384, 3.913, 16.126], [6.123, 5.797, 21.737], [3.594, 2.299, 21.54], [1.202, 0.544, 23.552], [3.594, 5.801, 21.54], [6.933, 3.387, 16.522], [8.892, 4.049, 23.501], [8.73, 5.846, 19.398], [2.347, 5.795, 23.127], [6.451, 4.049, 23.551], [0.872, 9.296, 21.739], [5.522, 9.236, 13.599], [7.597, 5.797, 23.127], [2.347, 2.295, 23.127], [2.242, 7.437, 19.538], [7.596, 2.297, 23.127], [1.202, 4.046, 23.555], [3.642, 4.048, 23.495], [10.073, 7.564, 19.903], [4.738, 7.597, 19.864], [8.844, 2.299, 21.543], [6.102, 7.566, 18.302], [4.646, 2.362, 17.784], [3.644, 7.548, 23.498], [10.26, 7.545, 22.027], [5.011, 4.049, 22.023], [4.68, 0.547, 19.837], [10.081, 4.069, 19.923], [7.602, 4.148, 19.584], [3.498, 5.832, 19.387], [0.872, 5.796, 21.74], [7.085, 1.842, 18.76], [4.74, 3.215, 15.053], [10.149, 5.628, 17.921], [0.871, 2.296, 21.742], [5.741, 0.579, 18.027], [4.782, 3.966, 19.899], [1.815, 5.973, 14.443], [1.204, 7.545, 23.552], [2.348, 9.294, 23.126], [10.26, 4.045, 22.028], [3.679, 7.489, 15.607], [8.893, 7.548, 23.502], [8.893, 0.546, 23.5], [7.499, 7.461, 19.733], [8.814, 9.186, 19.299], [5.011, 0.549, 22.024], [0.737, 0.693, 17.818], [6.122, 9.298, 21.736], [9.816, 0.527, 19.843], [8.844, 5.8, 21.542], [7.423, 5.855, 17.704], [9.176, 8.05, 17.614], [6.367, 8.44, 11.495], [6.718, 5.158, 14.716], [0.345, 4.894, 12.376], [4.99, 5.745, 18.038], [1.302, 9.07, 14.146], [7.991, 6.287, 15.746], [0.972, 7.566, 16.076], [8.149, 9.637, 16.087], [2.141, 2.248, 17.738], [4.901, 9.084, 15.367], [3.498, 0.234, 14.997], [2.937, 2.512, 15.738], [6.232, 10.593, 16.123], [7.042, 9.549, 18.455], [9.368, 10.474, 17.431], [9.691, 5.644, 14.894], [1.24, 0.823, 15.714], [10.589, 7.431, 14.081], [4.776, 1.266, 12.89], [0.712, 7.446, 18.068], [6.571, 7.957, 16.253]]}, "run_times": ["melt and quench of 2 cells with the learned potential PET-MAD, 64 runs (166 atoms): 2,000 to 5,212 s each on 4 vCPUs (AMD EPYC, Intel Xeon).", "r²SCAN relaxation, 128 runs (166 atoms): 101 to 847 s each on 16 vCPUs (AMD EPYC, Intel Xeon).", "HSE06 single point, 4 runs (166 atoms): 490 to 643 s each on 16 vCPUs (AMD EPYC)."]}